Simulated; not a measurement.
{"formula": "AgZn7Al12", "space_group": "R-3", "property": "electric field gradients and quadrupole couplings", "method": {"name": "r²SCAN", "program": "dft", "known_error": "In our tests on 74 crystals, 83 quadrupole couplings of various elements lay typically 10% from the measured ones, and within 25% four times in five, though small ones can be far off."}, "notes": ["The gradients are for atoms at rest. Vzz is the tensor's principal value of largest size. A coupling is the size of eQVzz/h, for the isotope's tabulated quadrupole moment Q (Stone, IAEA, INDC(NDS)-0833, 2021). A site's number counts its element's sites in the structure's order."], "caution": "Some of these results are doubtful; see the notes after them.", "structure": {"cell": {"a": 11.673, "c": 8.219}, "sites": [["Ag", "3a", 0, 0, 0], ["Zn", "3b", 0, 0, 0.5], ["Zn", "18f", 0.0605, 0.2427, 0.9111], ["Al", "18f", 0.054, 0.2182, 0.2455], ["Al", "18f", 0.0546, 0.2425, 0.5806]], "relaxed_in": "r²SCAN", "starting_structure": "a calculated one from the Alexandria database"}, "values": {"sites": {"Ag": {"Vzz_1e21_V_per_m2": 4.95, "asymmetry": 0.0}, "Zn1": {"Vzz_1e21_V_per_m2": 3.71, "asymmetry": 0.0, "isotope": "67Zn", "quadrupole_coupling_size_MHz": 10.9, "highest_NQR_line_MHz": 3.28}, "Zn2": {"Vzz_1e21_V_per_m2": -0.84, "asymmetry": 0.4, "isotope": "67Zn", "quadrupole_coupling_size_MHz": 2.48, "highest_NQR_line_MHz": 0.724}, "Al1": {"Vzz_1e21_V_per_m2": 0.69, "asymmetry": 0.29, "Vzz_axis": "at right angles to c (towards a neighbouring Al)", "isotope": "27Al", "quadrupole_coupling_size_MHz": 2.45, "highest_NQR_line_MHz": 0.724}, "Al2": {"Vzz_1e21_V_per_m2": -0.46, "asymmetry": 0.36, "Vzz_axis": "at 28° to its shortest bond (to Zn)", "isotope": "27Al", "quadrupole_coupling_size_MHz": 1.64, "highest_NQR_line_MHz": 0.482}}}, "ground_state": {"method": "r²SCAN", "program": "dft", "energy_above_hull_meV_per_atom": 117, "magnetic_order": "none"}, "notes_on_the_results": {"notes": ["At Al2, a coarser mesh of k-points changes the gradient by 9%.", "By Löwdin's projections, Al1's p orbital along the axis of Vzz holds 0.77 electrons, and the two across it 0.85 each on average; Al2's p orbital along the axis of Vzz holds 0.84 electrons, and the two across it 0.78 each on average. These counts move charge from anions to cations, so they compare only between sites with like neighbours, and to about 0.03 electron. In our tests an imbalance of under 0.2 electron followed the gradient poorly.", "At Ag, Zn1 and Zn2, a coarser mesh of k-points may change the gradient by up to a quarter, or by 0.04 × 10²¹ V/m² where it is small."]}, "run_times": {"this_property": ["r²SCAN single point with electric field gradients, 2 runs (20 atoms): 18 s (7×7×7 k-mesh) and 31 s (9×9×9 k-mesh) on 16 vCPUs (Intel Xeon).", "r²SCAN single point (20 atoms, 7×7×7 k-mesh): 29 s on 16 vCPUs (Intel Xeon).", "Together these used 21 vCPU-minutes."]}}